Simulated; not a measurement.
{"material": "amorphous SiO₂/largely crystalline HfO₂ with an oxide layer of 75% Ho and 25% Nb", "family": "dipole layers between amorphous silica and largely crystalline hafnia", "design": {"dopant": "Nb", "codopant": "Ho", "share": 75}, "added_cations_1e14_per_cm2": {"Ho": 5.44, "Nb": 1.81}, "method": "Learned potentials made this structure. NEP89 quenched the two films, and PET-MAD relaxed them, and then, with every mass set to 25 u, melted the middle of the stack at 5000 K, held it at 3200 K for 4.5 ps, cooled it to 1400 K in 9 ps and then to 100 K, and relaxed it. r²SCAN in our DFT code at 500 eV (PAW, Γ point, dipole correction) then relaxed it for up to 12 steps, towards 0.12 eV/Å. Atoms tagged 0 stayed where the potentials put them, and those tagged 2 moved as one body. The undoped stacks' and crystalline oxides' values were calculated beforehand in our DFT code, with the same PAW files. A threshold shift is the vacuum step of a blank, which is the same stack with a layer of HfO₂, less this stack's. The learned potential is poor for open 4f shells, so it melted Y in place of Ho, and only the DFT relaxation tells the two apart. There Ho is trivalent, with its 4f electrons held in the core, so their levels are left out of the gap.", "check_against_measurements": "This method missed its check: for six elements, differences between mean shifts were 0.32 V off, where 0.25 was allowed and predicting no change gives 0.44. That supports a large change's direction, and not its size. The other quantities are unchecked. No measured shift was compared for Ho. No measured shift was compared for Nb.", "limits": "There is no silicon channel, gate metal or fixed charge, and the layer was put at the interface by hand. The potentials have no explicit long-range electrostatics. PET-MAD's energies favour large dipoles more than r²SCAN's do, so it probably exaggerates differences between layers. The slab's free faces can set its gap. The melt's height is fixed by an assumed volume for each oxide, which the added thickness mostly repeats.", "note": "This is one small glass. Its step scatters from glass to glass by 0.6 to 1.2 V, depending on the layer, so only the mean of many is a prediction. A state's shares are as our DFT code divides it among the atoms, and another division would give other shares.", "caution": "Some of these results are doubtful; see the notes after them.", "zero_of_the_shifts": "The blank only adds HfO₂ to HfO₂, which should shift nothing, yet its vacuum step lies 0.26 ± 0.05 V from that of the stack with no layer, for an unknown cause. So the zero of these shifts is unsure by about that much, and those from the blank were mostly more negative than the measured ones.", "threshold_shift_of_all_cells_V": {"mean": -0.393, "standard_error": 0.077, "cells": 127, "mean_from_the_stack_with_no_layer": -0.137}, "r2SCAN": {"vacuum_step_hafnia_less_silica_eV": -0.945, "slab_gap_eV": 3.531, "highest_filled_state_shares": {"Si": 0.0, "O": 0.93, "Hf": 0.03, "Nb": 0.0, "Ho": 0.04}, "lowest_empty_state_shares": {"Si": 0.01, "O": 0.36, "Hf": 0.01, "Nb": 0.6, "Ho": 0.02}, "threshold_shift_V": -0.749, "largest_force_left_eV_per_angstrom": 0.058, "dopants": {"Ho": {"effective_coordination_number": 5.28, "oxygen_bond_angstrom": 2.262, "share_of_its_oxygens_on_Si": 0.5, "share_of_its_oxygens_on_Hf": 0.46}, "Nb": {"effective_coordination_number": 4.88, "oxygen_bond_angstrom": 1.937, "share_of_its_oxygens_on_Si": 0.3, "share_of_its_oxygens_on_Hf": 0.3}}, "Si_O_Si_bridges": 40, "oxygens_on_one_Si": 16, "O_O_bonds": 0}, "structure_from_the_learned_potentials": {"cell_angstrom": [10.5, 10.5, 30.0], "elements": "Si O O O O O Si O O O O O Si Si O Si O O O Si O O O Si O Si Si Si O O Si Si O Si Si Si O O O Si Si O Si O O Si O O O O O Si O Si O O O O Si O Si O Si O O O O O O O O O O O O O O O Hf Hf O O O O O Hf Hf Hf Hf O O O O O O O Hf O Hf Hf O Hf O Hf Hf O O O O O Hf O O O O O O Hf O O O Hf O O Hf Hf O Hf O O Hf O Hf Hf O Hf O O O O O O Hf Hf Nb O O Ho Ho O Ho Ho Nb O O O Ho O O O O O O O Ho O", "tags": "1101111100111111100001001000011101100010000010000010101010100010111001111112221212212121112122112122222122211121121221121211111222122122111222111111111111111111111111", "positions_angstrom": [[0.519, 1.647, 11.882], [10.336, 8.067, 13.835], [5.498, 1.942, 8.055], [4.68, 8.574, 12.814], [9.904, 2.098, 13.02], [3.186, 7.185, 10.837], [2.311, 6.313, 9.759], [0.807, 0.049, 12.094], [8.62, 5.064, 6.956], [3.021, 6.167, 8.262], [2.135, 4.737, 10.205], [5.879, 6.098, 10.977], [3.615, 7.406, 12.415], [5.188, 5.09, 12.032], [10.426, 1.717, 16.89], [7.825, 5.143, 15.888], [6.393, 8.293, 9.683], [2.45, 4.68, 6.053], [6.457, 4.384, 8.284], [3.416, 8.642, 6.517], [3.221, 0.674, 7.695], [8.081, 6.076, 9.531], [1.993, 8.897, 7.312], [6.089, 3.212, 7.233], [4.829, 3.158, 14.531], [8.752, 9.887, 7.578], [2.376, 6.126, 6.747], [6.188, 8.374, 8.067], [5.011, 3.895, 6.23], [3.453, 1.97, 10.117], [0.93, 6.837, 13.51], [2.854, 3.373, 10.85], [9.232, 0.253, 6.278], [7.122, 7.029, 10.502], [6.342, 3.289, 14.01], [0.744, 7.982, 7.839], [3.233, 3.182, 8.048], [9.786, 8.64, 7.75], [1.016, 7.402, 9.397], [7.53, 5.58, 8.071], [8.826, 3.444, 6.857], [0.48, 1.343, 7.896], [0.002, 1.269, 6.336], [3.533, 9.895, 5.486], [2.282, 7.852, 13.272], [3.462, 3.5, 6.449], [7.404, 2.807, 6.385], [4.726, 8.61, 7.45], [8.807, 0.345, 8.897], [3.287, 2.171, 5.542], [3.757, 10.412, 14.437], [3.953, 1.818, 8.597], [5.262, 1.014, 16.45], [2.821, 0.724, 6.089], [7.246, 6.55, 15.245], [9.991, 2.781, 5.929], [4.248, 3.938, 11.417], [9.069, 2.975, 8.399], [4.7, 9.082, 14.4], [6.768, 6.92, 7.649], [9.789, 1.638, 8.956], [0.836, 6.633, 6.909], [6.466, 0.011, 16.265], [7.237, 9.408, 7.404], [1.769, 2.704, 11.856], [10.292, 1.848, 10.441], [6.948, 1.87, 13.49], [3.229, 7.18, 5.835], [1.272, 0.677, 5.575], [8.081, 7.618, 11.635], [7.469, 3.796, 15.052], [4.198, 5.999, 12.952], [1.007, 5.254, 20.294], [9.0, 5.458, 20.914], [9.118, 1.811, 20.926], [10.109, 5.379, 24.465], [2.052, 5.385, 24.504], [7.62, 3.636, 22.696], [2.597, 1.741, 18.923], [0.904, 0.129, 24.085], [9.159, 10.362, 18.64], [10.146, 3.628, 22.507], [2.053, 8.878, 24.504], [3.794, 8.841, 20.872], [4.854, 5.391, 24.446], [10.274, 0.19, 20.344], [3.484, 8.883, 22.969], [10.209, 3.608, 20.393], [2.712, 5.484, 18.715], [6.604, 7.1, 18.822], [4.855, 1.89, 24.447], [1.21, 0.001, 18.662], [10.146, 7.13, 22.508], [4.895, 7.135, 22.487], [2.646, 2.33, 17.008], [6.078, 1.947, 19.998], [8.737, 5.386, 22.992], [1.39, 7.297, 18.675], [8.736, 1.886, 22.991], [0.904, 7.131, 24.086], [7.622, 7.138, 22.696], [6.145, 0.139, 24.079], [4.854, 8.888, 24.443], [2.507, 8.927, 19.257], [0.906, 3.63, 24.086], [2.366, 0.131, 22.686], [4.894, 3.634, 22.491], [3.669, 1.774, 20.888], [9.414, 5.179, 16.095], [3.805, 5.576, 20.753], [6.146, 3.637, 24.079], [9.048, 3.809, 18.856], [3.949, 7.42, 18.766], [7.294, 5.388, 24.509], [3.463, 3.583, 19.141], [2.368, 3.634, 22.689], [10.109, 8.887, 24.463], [7.892, 8.729, 18.925], [3.877, 5.368, 17.174], [2.056, 1.88, 24.504], [6.342, 9.107, 20.274], [6.146, 7.138, 24.076], [6.272, 5.098, 20.287], [9.2, 6.991, 18.814], [5.177, 7.165, 20.358], [7.871, 5.352, 19.095], [0.989, 2.058, 20.071], [3.485, 1.883, 22.972], [7.296, 1.89, 24.514], [7.618, 0.14, 22.697], [4.976, 3.552, 20.434], [7.294, 8.89, 24.51], [3.484, 5.386, 22.971], [5.166, 0.247, 20.405], [2.366, 7.133, 22.684], [8.736, 8.889, 22.99], [8.997, 8.884, 20.763], [1.054, 8.893, 20.656], [1.879, 1.773, 14.593], [4.893, 0.136, 22.49], [10.114, 1.88, 24.46], [10.144, 0.127, 22.505], [0.021, 7.036, 20.404], [3.714, 1.785, 15.403], [10.282, 10.385, 16.951], [0.524, 6.502, 11.997], [9.167, 8.579, 16.676], [10.04, 8.4, 11.565], [0.8, 3.48, 15.978], [1.245, 9.293, 16.359], [8.283, 8.398, 14.702], [5.325, 6.786, 16.875], [8.602, 0.98, 13.89], [6.228, 9.55, 14.847], [10.029, 0.056, 14.928], [1.206, 4.905, 17.513], [0.289, 6.836, 16.752], [6.619, 9.468, 17.475], [6.975, 5.061, 17.271], [8.444, 9.983, 12.916], [7.891, 0.635, 15.79], [3.802, 0.075, 18.896], [1.109, 5.879, 14.76], [6.382, 4.379, 12.815], [1.545, 10.058, 14.218], [4.249, 7.977, 15.432]]}, "structure_after_r2SCAN": {"cell_angstrom": [10.5, 10.5, 30.0], "elements": "Si O O O O O Si O O O O O Si Si O Si O O O Si O O O Si O Si Si Si O O Si Si O Si Si Si O O O Si Si O Si O O Si O O O O O Si O Si O O O O Si O Si O Si O O O O O O O O O O O O O O O Hf Hf O O O O O Hf Hf Hf Hf O O O O O O O Hf O Hf Hf O Hf O Hf Hf O O O O O Hf O O O O O O Hf O O O Hf O O Hf Hf O Hf O O Hf O Hf Hf O Hf O O O O O O Hf Hf Nb O O Ho Ho O Ho Ho Nb O O O Ho O O O O O O O Ho O", "tags": "1101111100111111100001001000011101100010000010000010101010100010111001111112221212212121112122112122222122211121121221121211111222122122111222111111111111111111111111", "positions_angstrom": [[0.644, 1.64, 11.829], [10.559, 8.104, 13.79], [5.498, 1.942, 8.055], [4.94, 8.468, 12.694], [10.153, 2.07, 13.073], [3.311, 7.224, 10.756], [2.352, 6.338, 9.77], [0.974, 0.049, 11.993], [8.62, 5.064, 6.956], [3.021, 6.167, 8.262], [2.254, 4.761, 10.242], [5.985, 6.096, 10.982], [3.785, 7.394, 12.318], [5.3, 5.066, 12.015], [10.822, 1.63, 16.923], [8.324, 5.0, 15.836], [6.411, 8.291, 9.676], [2.45, 4.68, 6.053], [6.457, 4.384, 8.284], [3.416, 8.642, 6.517], [3.221, 0.674, 7.695], [8.124, 6.073, 9.5], [1.993, 8.897, 7.312], [6.089, 3.212, 7.233], [5.22, 2.971, 14.601], [8.752, 9.887, 7.578], [2.376, 6.126, 6.747], [6.188, 8.374, 8.067], [5.011, 3.895, 6.23], [3.501, 1.959, 10.119], [1.161, 6.898, 13.452], [2.966, 3.387, 10.848], [9.232, 0.253, 6.278], [7.201, 7.052, 10.477], [6.656, 3.248, 13.944], [0.744, 7.982, 7.839], [3.233, 3.182, 8.048], [9.786, 8.64, 7.75], [1.05, 7.419, 9.397], [7.53, 5.58, 8.071], [8.826, 3.444, 6.857], [0.48, 1.343, 7.896], [0.002, 1.269, 6.336], [3.533, 9.895, 5.486], [2.5, 7.924, 13.202], [3.462, 3.5, 6.449], [7.404, 2.807, 6.385], [4.726, 8.61, 7.45], [8.807, 0.345, 8.897], [3.287, 2.171, 5.542], [4.026, 10.247, 14.363], [3.953, 1.818, 8.597], [5.482, 0.682, 16.511], [2.821, 0.724, 6.089], [7.873, 6.488, 15.28], [9.991, 2.781, 5.929], [4.405, 3.88, 11.384], [9.069, 2.975, 8.399], [5.016, 8.946, 14.282], [6.768, 6.92, 7.649], [9.789, 1.638, 8.956], [0.836, 6.633, 6.909], [6.739, -0.189, 16.14], [7.237, 9.408, 7.404], [1.86, 2.726, 11.825], [10.323, 1.849, 10.436], [7.258, 1.874, 13.308], [3.229, 7.18, 5.835], [1.272, 0.677, 5.575], [8.219, 7.668, 11.529], [7.854, 3.749, 14.912], [4.232, 5.943, 12.873], [1.543, 5.102, 20.194], [9.543, 5.313, 20.855], [9.666, 1.663, 20.878], [10.691, 5.229, 24.413], [2.634, 5.235, 24.452], [8.202, 3.487, 22.644], [3.123, 1.598, 18.893], [1.486, -0.021, 24.033], [9.64, 10.279, 18.622], [10.728, 3.479, 22.455], [2.635, 8.728, 24.452], [4.38, 8.686, 20.827], [5.436, 5.241, 24.394], [10.793, 0.048, 20.293], [4.066, 8.734, 22.918], [10.75, 3.465, 20.34], [3.276, 5.353, 18.613], [7.166, 6.952, 18.801], [5.437, 1.74, 24.396], [1.714, -0.162, 18.632], [10.728, 6.981, 22.456], [5.477, 6.986, 22.435], [3.04, 2.162, 16.981], [6.596, 1.822, 19.916], [9.319, 5.237, 22.94], [1.922, 7.166, 18.585], [9.319, 1.737, 22.94], [1.486, 6.982, 24.034], [8.204, 6.989, 22.644], [6.727, -0.011, 24.027], [5.436, 8.738, 24.392], [3.045, 8.774, 19.232], [1.488, 3.48, 24.034], [2.948, -0.019, 22.634], [5.476, 3.484, 22.439], [4.211, 1.655, 20.842], [9.905, 4.883, 16.084], [4.355, 5.447, 20.68], [6.729, 3.488, 24.027], [9.608, 3.663, 18.793], [4.503, 7.305, 18.705], [7.876, 5.238, 24.457], [3.967, 3.441, 19.08], [2.951, 3.484, 22.637], [10.691, 8.737, 24.412], [8.488, 8.559, 18.785], [4.507, 5.244, 17.146], [2.638, 1.73, 24.452], [6.912, 9.065, 20.052], [6.729, 6.988, 24.024], [6.805, 4.936, 20.236], [9.749, 6.782, 18.714], [5.718, 7.018, 20.297], [8.395, 5.174, 19.039], [1.516, 1.906, 20.017], [4.068, 1.733, 22.92], [7.879, 1.74, 24.462], [8.2, -0.01, 22.646], [5.493, 3.409, 20.37], [7.876, 8.74, 24.458], [4.067, 5.236, 22.92], [5.708, 0.119, 20.355], [2.948, 6.984, 22.633], [9.318, 8.739, 22.938], [9.556, 8.675, 20.657], [1.617, 8.719, 20.629], [2.229, 1.709, 14.551], [5.475, -0.013, 22.439], [10.696, 1.73, 24.408], [10.727, -0.023, 22.453], [0.561, 6.882, 20.336], [4.062, 1.588, 15.373], [10.815, 10.301, 16.941], [0.726, 6.564, 11.946], [9.747, 8.485, 16.774], [10.152, 8.445, 11.589], [1.201, 3.289, 15.957], [1.772, 9.373, 16.214], [8.667, 8.464, 14.897], [5.886, 6.729, 16.841], [8.83, 0.941, 13.882], [6.535, 9.512, 14.641], [10.294, -0.005, 14.963], [1.781, 4.78, 17.38], [0.723, 6.59, 16.747], [7.16, 9.081, 17.111], [7.477, 4.927, 17.219], [8.753, 9.934, 12.924], [8.076, 0.624, 15.712], [4.305, -0.072, 18.886], [1.402, 5.962, 14.698], [6.499, 4.414, 12.841], [1.794, 10.072, 14.084], [4.754, 7.804, 15.341]]}, "notes_on_the_results": {"known_limit": "Where our DFT code holds a lanthanide's 4f shell in the core, it uses pslibrary's PAW files with an added f projector. That projector was set by agreement with VASP, so a repeat in VASP isn't wholly independent. "}, "run_times": ["melt and quench of 2 cells with the learned potential PET-MAD, 64 runs (166 atoms): 2,017 to 4,886 s each on 4 vCPUs (AMD EPYC, Intel Xeon).", "r²SCAN relaxation in our DFT code, 128 runs (166 atoms): 128 to 1,450 s each on 16 vCPUs (AMD EPYC, Intel Xeon).", "HSE06 single point in our DFT code, 4 runs (166 atoms): 413 to 630 s each on 16 vCPUs (AMD EPYC)."]}